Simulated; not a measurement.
{"formula": "CaBiO2I", "space_group": "Cmcm", "property": "relaxed structure and formation energy", "method": {"name": "r²SCAN", "program": "dft", "known_error": "On oxides and halides in our tests, it missed measured formation enthalpies by 0.07 eV per atom and volumes by 1% on average. Its competing phases and elements may have used any of our builds. Put on one zero, their energies agreed within 0.13 meV per atom in nine of ten, but about one magnetic run in fifty ended in another state."}, "notes": ["A learned potential took the relaxation's first steps, and DFT finished it. No distortion of lower symmetry was looked for, except any that an order of spins or orbitals brings, so the crystal may be unstable against one.", "The values with spin–orbit coupling rest on a further run, with no atom moved. All the others leave it out. In our tests on four compounds of Pb, formation energies lay 0.12 eV per atom below measured enthalpies on average without the coupling, and 0.03 below with it.", "The hull is built from a list of measured and predicted phases of these elements, in the same method. Most of those were relaxed by a learned potential and then loosely by DFT, which in a few left the potential's cell as it was.", "Without spin–orbit coupling, which lowers free atoms of Tl, Pb, Bi and Po, the cohesive energy is too high.", "With spin–orbit coupling a gap in r²SCAN is usually too narrow, so it needn't be nearer the real one than the gap without."], "structure": {"cell": {"a": 5.748, "b": 13.34, "c": 5.668}, "sites": [["Ca", "4c", 0, 0.0809, 0.25], ["Bi", "4c", 0, 0.4222, 0.25], ["O", "8e", 0.262, 0, 0], ["I", "4c", 0, 0.7568, 0.25]], "relaxed_in": "r²SCAN", "before_relaxation": {"source": "a calculated one from the Alexandria database", "space_group": "Cmcm", "cell": {"a": 5.796, "b": 13.507, "c": 5.722}, "sites": [["Ca", "4c", 0, 0.0798, 0.25], ["Bi", "4c", 0, 0.4219, 0.25], ["O", "8e", 0.2603, 0, 0], ["I", "4c", 0, 0.7573, 0.25]]}}, "values": {"formation_energy_eV_per_atom": -1.998, "energy_above_hull_meV_per_atom": 0, "cohesive_energy_eV_per_atom": 4.26, "band_gap_eV": 3.32, "gap_is_direct": false, "least_direct_gap_eV": 3.65, "density_g_per_cm3": 6.23, "volume_Å3_per_atom": 21.73, "magnetic_order": "none", "formation_energy_with_spin_orbit_eV_per_atom": -1.908, "band_gap_with_spin_orbit_eV": 2.99, "least_direct_gap_with_spin_orbit_eV": 3.15, "dimensions_of_bonding": 3, "is_polar": false, "nearest_neighbours_Å": {"Bi–O": 2.23, "Ca–O": 2.33, "Ca–I": 3.57}, "neighbours": {"Ca": "4 O at 2.33 Å, 2 Ca at 3.56 Å, 4 I (2 at 3.57 and 2 at 3.71 Å) and 2 Bi at 3.57 Å [CaO₄I₄ square antiprism; 1 more I at 4.32 Å]", "Bi": "4 O at 2.23 Å, 2 Bi at 3.51 Å, 2 Ca at 3.57 Å and 4 I (2 at 3.62 and 2 at 3.71 Å)", "O": "2 Bi at 2.23 Å and 2 Ca at 2.33 Å", "I": "4 Ca (2 at 3.57 and 2 at 3.71 Å) and 4 Bi (2 at 3.62 and 2 at 3.71 Å)"}, "lowest_mixture_of_other_formulas": [{"formula": "BiOI", "space_group": "P4/nmm", "share_of_atoms": 0.6, "formation_energy_eV_per_atom": -1.048, "structure_is_from": "the Materials Project"}, {"formula": "CaO", "space_group": "Fm-3m", "share_of_atoms": 0.4, "formation_energy_eV_per_atom": -3.219, "structure_is_from": "the Materials Project"}], "energy_above_that_mixture_meV_per_atom": -82}, "notes_on_the_results": {"notes": ["Through its 4 O and 4 I, Ca shares faces with 5 Bi, edges with 6 Ca and 2 Bi, and corners with 4 Ca and 4 Bi. Through its 4 O and 4 I, Bi shares faces with 5 Ca, edges with 2 Ca and 6 Bi, and corners with 4 Ca and 4 Bi.", "The formation energy is relative to fcc Ca, rhombohedral Bi, O₂ molecules and solid I₂.", "An estimate puts this formula's other structure higher. It rests on a stored DFT result in the DFT code's r²SCAN+rVV10, shifted by a fit to the scale of the DFT code's r²SCAN. Only the shift depends on a structure that a learned potential relaxed. The nearest is in space group I4mm, and is estimated to lie about 15 meV per atom higher.", "The relaxed crystal is itself among the listed phases, one from Alexandria.", "No moments survive from a start with parallel spins.", "The band gap is indirect, from the zone-boundary point k = (0.5, 0.5, 0.5) to the zone-boundary point k = (0, 1, 0). The least direct gap lies at the zone-boundary point k = (0, 1, 0). Here k is in the reciprocal axes of the conventional cell.", "Without spin–orbit coupling, a wide gap in r²SCAN of an oxide of Bi is typically within about 10% of the measured edge of absorption."]}, "run_times": {"relaxation_and_ground_state": ["The learned potential PET-MAD, first guess at the structure, which DFT may not use (10 atoms): 16 s on 4 vCPUs (AMD EPYC).", "r²SCAN single point, 2 runs (10 atoms): 13 s (36 k-points) and 17 s (48 k-points, spin-polarised) on 4 vCPUs (Intel Xeon).", "r²SCAN relaxation (10 atoms, 48 k-points, 6 steps): 24 s on 4 vCPUs (Intel Xeon).", "r²SCAN relaxation (10 atoms, 200 k-points, 2 steps): 5 s on 16 vCPUs (AMD EPYC).", "r²SCAN single point with band energies, 2 runs (10 atoms, 48 k-points): 13 s (bands at 9 k-points) and 34 s (bands at 59 k-points) on 4 vCPUs (Intel Xeon).", "r²SCAN+SOC single point with band energies, 2 runs (10 atoms, 36 k-points): 5 s (bands at 10 k-points) and 23 s (with a search for the band edges over many further k-points) on 16 vCPUs.", "Together these used 17 vCPU-minutes."]}}